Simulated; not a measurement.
{"formula": "Lu5Pt3", "space_group": "P6_3/mcm", "property": "optical response and colour of a metal", "method": {"name": "r²SCAN", "program": "dft", "known_error": "In our tests on 21 metals, its reflectance near 633 nm missed the measured one by 4 percentage points in the median, but by 19 to 28 in copper, TiN and AuAl₂, and in an earlier test by 38 in VN."}, "notes": ["The spectrum is that of independent particles, without local fields or spin–orbit coupling. The free electrons' damping isn't calculated, but taken as 0.1 eV. The transitions between bands are smeared by 0.1 eV, and their lifetimes, which would smooth peaks and dips, are left out.", "A reflectance is a flat surface's at normal incidence, and the colour is that of its mirror reflection in daylight. They and ε are means over polarisations. The film is free-standing and has that mean ε, and the sunlight is AM1.5G. The sphere is far smaller than the wavelength, and a value for a range is a mean over photon energy. The dip is the lowest clear local minimum from 390 to 750 nm, and its place is only rough.", "The lowest plasmon is taken as the first energy at which ε₁ rises through zero with an ε₂ under 2, or under 5 if that zero is sharp. The strongest peak of energy loss can lie far higher. Over 8 eV ε₁ often grazes zero, so the plasmon can be many eV wide, and another zero could have counted. Its energy hasn't been tested against measurement."], "structure": {"cell": {"a": 8.278, "c": 5.947}, "sites": [["Lu", "4d", "1/3", "2/3", 0], ["Lu", "6g", 0.2466, 0, 0.25], ["Pt", "6g", 0.6047, 0, 0.25]], "relaxed_in": "r²SCAN", "starting_structure": "a calculated one from the Materials Project"}, "values": {"unscreened_plasma_energy_of_free_electrons_eV": 2.83, "least_unscreened_plasma_energy_over_polarisations_eV": 2.46, "polarisation_of_plasmon_and_onset": "along c", "lowest_plasmon_eV": 13.54, "interband_onset_eV": null, "reflectance_percent": {"450 nm": 52, "550 nm": 56, "633 nm": 60, "650 nm": 60}, "permittivity_at_633_nm": {"ε1": -5.3, "ε2": 20}, "dip_in_reflectance": {"wavelength_nm": 480, "reflectance_percent": 48}, "interband_ε2": {"0.5 eV": 70, "0.75 eV": 50, "1 eV": 40, "1.25 eV": 34, "1.5 eV": 27, "2 eV": 19, "3 eV": 8.2, "5 eV": 7.6}, "plasmonic_quality_−ε1/ε2_at_633_nm": 0.27, "colour_CIELAB": {"L*": 79, "a*": 1, "b*": 5, "C*": 5}, "sunlight_absorbed_by_an_opaque_piece_percent": 41, "daylight_through_a_10_nm_film_percent": 27, "width_of_hyperbolic_range_eV": 0.0, "absorption_of_a_small_sphere_in_water_um2_per_um3": {"400 to 700 nm": 21, "700 to 1350 nm": 4.7}, "mean_interband_ε2_from_800_to_2500_nm": 42}, "ground_state": {"method": "r²SCAN", "program": "dft", "energy_above_hull_meV_per_atom": 29, "magnetic_order": "none"}, "notes_on_the_results": {"notes": ["The free electrons' plasma energy is 2.83 eV (2.5 across c and 3.5 along c). The plasmon is given for light polarised along c, where the crystal conducts best. That polarisation's ε₁ first rises through zero at 1.22 eV, but with an ε₂ of 23 that is too damped to count as a plasmon. The lowest zero that is sharp, or has little loss, is the plasmon at 13.54 eV. By axis, the lowest plasmons are: 7.46 eV (a zero at 0.34 eV is too damped) across c and none under 8 eV (a zero at 1.22 eV is too damped) along c.", "Up to 8 eV, the mean ε₂ of the transitions between bands has a local peak of 10 at 4.1 eV. For light polarised along c, the ε₂ of the transitions between bands is already over 1 at 0.3 eV, the lowest energy that is looked at, so no onset is given. A clear window, in which it stays under 1 just above the plasmon, is looked for only where the plasmon lies under 5 eV.", "Between 0.5 and 5 eV, a small sphere of it in water absorbs with its most prominent peak at 2.99 eV, where its cross-section for each volume is 39 μm² per μm³ and ε is −1.5 + 6.4i for the polarisation that absorbs most. By 5 eV that cross-section has risen further, to 64. The sphere's plasmon needs ε₁ near −3.5 and a small ε₂.", "From 3.07 eV to 4.34 eV, ε₁ is negative for one polarisation and positive for another, and that is the widest of several such stretches. But to count as hyperbolic it has to be larger in size than ε₂ in both, and no such range is 0.05 eV wide. Within that stretch it comes nearest at 3.72 eV, where ε is 4.7 + 9.5i across c and −3.6 + 8.2i along c."]}, "run_times": {"this_property": ["r²SCAN single point with independent-particle optics (16 atoms, 216 k-points, 361 bands, k·p interpolation between the k-points): 3.6 min on 4 vCPUs (Intel Xeon)."]}}